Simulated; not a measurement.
{"material": "amorphous SiO₂/largely crystalline HfO₂ with an oxide layer of 75% C and 25% Ag", "family": "dipole layers between amorphous silica and largely crystalline hafnia", "design": {"dopant": "C", "codopant": "Ag", "share": 25}, "added_cations_1e14_per_cm2": {"Ag": 1.81, "C": 5.44}, "method": "Learned potentials made this structure. NEP89 quenched the two films, and PET-MAD relaxed them, and then, with every mass set to 25 u, melted the middle of the stack at 5000 K, held it at 3200 K for 4.5 ps, cooled it to 1400 K in 9 ps and then to 100 K, and relaxed it. r²SCAN at 500 eV (PAW, Γ point, dipole correction) then relaxed it for up to 12 steps, towards 0.12 eV/Å. Atoms tagged 0 stayed where the potentials put them, and those tagged 2 moved as one body. The undoped stacks' and crystalline oxides' values were calculated beforehand in the DFT code, with the same PAW files. A threshold shift is the vacuum step of a blank, which is the same stack with a layer of HfO₂, less this stack's. In trials with C alone, no chain of bonds joined the silica to the hafnia in 12 of 16 cells. The shift of such a cell is that of two separate faces with the oxide between them, and not of a bonded gate stack. About half of the carbon was free CO₂.", "check_against_measurements": "This method missed its check: for six elements, differences between mean shifts were 0.32 V off, where 0.25 was allowed and predicting no change gives 0.44. That supports a large change's direction, and not its size. The other quantities are unchecked. No measured shift was compared for Ag. No measured shift was compared for C.", "limits": "There is no silicon channel, gate metal or fixed charge, and the layer was put at the interface by hand. The potentials have no explicit long-range electrostatics. PET-MAD's energies favour large dipoles more than r²SCAN's do, so it probably exaggerates differences between layers. The slab's free faces can set its gap. The melt's height is fixed by an assumed volume for each oxide, which the added thickness mostly repeats.", "note": "This is one small glass. Its step scatters from glass to glass by 0.6 to 1.2 V, depending on the layer, so only the mean of many is a prediction. A state's shares are as the DFT code divides it among the atoms, and another division would give other shares.", "zero_of_the_shifts": "The blank only adds HfO₂ to HfO₂, which should shift nothing, yet its vacuum step lies 0.26 ± 0.05 V from that of the stack with no layer, for an unknown cause. So the zero of these shifts is unsure by about that much, and those from the blank were mostly more negative than the measured ones.", "threshold_shift_of_all_cells_V": {"mean": -0.97, "standard_error": 0.121, "cells": 117, "mean_from_the_stack_with_no_layer": -0.696}, "r2SCAN": {"vacuum_step_hafnia_less_silica_eV": -0.524, "slab_gap_eV": 3.666, "highest_filled_state_shares": {"O": 0.35, "Si": 0.0, "Hf": 0.03, "C": 0.0, "Ag": 0.61}, "lowest_empty_state_shares": {"O": 0.51, "Si": 0.01, "Hf": 0.18, "C": 0.05, "Ag": 0.26}, "threshold_shift_V": -1.305, "largest_force_left_eV_per_angstrom": 0.347, "dopants": {"Ag": {"effective_coordination_number": 3.76, "oxygen_bond_angstrom": 2.415, "share_of_its_oxygens_on_Si": 0.0, "share_of_its_oxygens_on_Hf": 0.78}, "C": {"effective_coordination_number": 2.43, "oxygen_bond_angstrom": 1.219, "share_of_its_oxygens_on_Si": 0.07, "share_of_its_oxygens_on_Hf": 0.53}}, "Si_O_Si_bridges": 45, "oxygens_on_one_Si": 6, "O_O_bonds": 0}, "structure_from_the_learned_potentials": {"cell_angstrom": [10.5, 10.5, 30.0], "elements": "O O Si O O Si O O O O Si Si O Si O O Si Si Si O Si O O O Si Si O O O O Si Si O O O O Si O O O O O Si O Si Si O Si O O O O Si O O O O O O O O Si O Si Si Si O O Si O O O O O Hf O O O O O O Hf Hf Hf Hf O Hf Hf O O O O O O O Hf O Hf O O O O O O Hf O Hf Hf O O Hf O Hf O O O O O Hf Hf Hf O O Hf O O O Hf O O O Hf Hf O O Hf O O O O Hf Hf O O O C O O O O O O O C Ag Ag C C C O C O O O O", "tags": "100111001101111001110010100101000110100000010100001100010110011111110101211221212111122111112222212112211222112221221111111122221112212212112222111111111111111111111", "positions_angstrom": [[0.527, 2.201, 10.945], [4.109, 6.675, 7.448], [1.584, 4.051, 7.971], [8.275, 8.765, 12.134], [10.384, 8.356, 10.221], [1.921, 2.947, 10.661], [2.352, 7.379, 5.695], [8.678, 5.124, 7.588], [4.474, 4.587, 10.946], [8.878, 3.049, 9.62], [1.629, 8.667, 6.415], [0.097, 6.849, 10.929], [3.132, 7.838, 12.567], [1.436, 8.296, 9.624], [6.54, 0.196, 12.301], [1.655, 8.47, 8.041], [7.398, 9.168, 8.504], [2.732, 9.364, 12.07], [7.858, 10.202, 11.464], [4.361, 4.822, 13.51], [3.836, 0.393, 6.273], [2.869, 3.189, 7.503], [8.055, 6.103, 12.705], [0.127, 3.354, 7.807], [8.383, 4.986, 11.564], [7.943, 5.652, 6.224], [7.91, 9.407, 5.404], [2.402, 9.31, 10.471], [6.96, 10.434, 7.584], [1.566, 6.733, 10.151], [5.672, 6.67, 7.868], [6.789, 10.482, 5.963], [5.194, 10.15, 5.723], [5.096, 0.564, 10.26], [3.892, 10.419, 12.465], [5.534, 3.272, 6.629], [7.411, 7.584, 12.839], [0.074, 8.82, 5.927], [6.182, 8.06, 8.563], [6.534, 6.389, 6.536], [7.602, 4.289, 5.352], [2.514, 9.981, 6.021], [3.943, 3.288, 6.274], [5.319, 2.854, 9.227], [9.007, 8.393, 6.13], [5.106, 0.803, 11.861], [3.984, 0.674, 7.878], [2.973, 6.073, 6.442], [8.116, 2.613, 7.255], [3.692, 1.853, 5.519], [2.932, 1.876, 9.995], [1.737, 4.144, 9.59], [9.042, 3.619, 8.103], [3.614, 4.779, 5.62], [7.008, 1.477, 5.319], [9.431, 5.769, 10.559], [8.846, 6.849, 5.577], [2.506, 3.441, 12.097], [9.091, 3.618, 12.111], [8.65, 8.45, 7.728], [5.913, 5.393, 8.836], [4.317, 1.535, 9.23], [8.841, 0.989, 11.461], [9.44, 2.432, 11.031], [4.084, 3.78, 12.308], [5.699, 4.274, 9.952], [0.298, 6.848, 12.53], [7.026, 4.445, 10.869], [7.038, 2.917, 6.089], [7.661, 9.783, 9.932], [1.665, 5.462, 7.193], [4.934, 2.361, 12.354], [0.45, 6.01, 24.675], [10.485, 8.276, 15.384], [2.406, 4.403, 20.484], [8.09, 7.751, 22.666], [5.37, 0.755, 22.861], [9.188, 2.564, 20.927], [8.135, 2.499, 24.62], [4.05, 9.406, 20.967], [0.445, 2.51, 24.68], [8.184, 7.846, 20.532], [2.505, 7.75, 20.644], [8.135, 4.514, 20.63], [4.882, 5.88, 19.104], [0.443, 9.512, 24.681], [6.842, 4.25, 24.248], [4.344, 6.802, 13.744], [7.541, 8.185, 14.408], [1.3, 1.396, 19.681], [5.973, 7.337, 18.117], [4.039, 5.884, 20.993], [8.09, 4.248, 22.662], [8.134, 9.496, 24.626], [5.369, 4.255, 22.858], [1.592, 7.761, 24.252], [0.12, 0.758, 22.864], [9.069, 8.434, 16.688], [2.84, 7.766, 22.665], [1.564, 9.416, 20.173], [6.652, 9.021, 20.238], [8.09, 0.747, 22.668], [5.369, 7.758, 22.86], [4.335, 0.465, 18.888], [5.099, 9.121, 19.135], [0.118, 7.76, 22.865], [4.254, 2.506, 23.147], [6.841, 7.751, 24.251], [9.456, 9.319, 20.966], [9.012, 4.598, 18.714], [1.59, 0.76, 24.255], [8.139, 5.995, 24.621], [9.506, 2.505, 23.149], [3.627, 2.602, 20.938], [5.693, 2.504, 24.675], [2.886, 9.512, 24.625], [3.284, 4.699, 18.73], [10.018, 9.826, 17.776], [2.994, 0.75, 20.42], [1.206, 7.839, 13.961], [10.426, 10.46, 19.545], [3.675, 7.644, 19.006], [6.812, 5.898, 20.144], [7.538, 5.987, 17.803], [2.841, 4.258, 22.662], [2.891, 6.01, 24.616], [2.888, 2.513, 24.624], [9.508, 6.004, 23.149], [1.457, 6.138, 20.673], [9.251, 6.067, 21.09], [8.724, 7.549, 18.598], [9.504, 9.507, 23.152], [6.839, 0.75, 24.252], [9.561, 0.848, 14.696], [5.697, 6.004, 24.672], [4.258, 6.007, 23.143], [5.849, 2.261, 15.817], [0.12, 4.255, 22.864], [8.346, 6.583, 16.219], [3.062, 1.926, 14.887], [1.595, 4.258, 24.25], [4.253, 9.508, 23.15], [5.692, 9.503, 24.678], [2.84, 0.764, 22.668], [8.512, 0.966, 19.519], [6.62, 8.414, 15.318], [7.151, 2.643, 20.095], [1.471, 9.599, 13.056], [0.337, 5.2, 17.573], [7.332, 3.906, 15.129], [0.533, 4.038, 19.493], [7.048, 9.121, 16.295], [5.855, 7.45, 12.554], [3.114, 0.894, 15.408], [5.191, 2.55, 18.461], [2.448, 5.69, 16.795], [10.403, 4.631, 18.567], [8.251, 1.981, 20.184], [10.246, 1.453, 15.41], [6.02, 4.64, 17.925], [6.587, 3.086, 15.467], [2.692, 6.864, 14.938], [3.165, 10.357, 15.929], [0.422, 2.056, 16.133], [5.449, 7.953, 15.222]]}, "structure_after_r2SCAN": {"cell_angstrom": [10.5, 10.5, 30.0], "elements": "O O Si O O Si O O O O Si Si O Si O O Si Si Si O Si O O O Si Si O O O O Si Si O O O O Si O O O O O Si O Si Si O Si O O O O Si O O O O O O O O Si O Si Si Si O O Si O O O O O Hf O O O O O O Hf Hf Hf Hf O Hf Hf O O O O O O O Hf O Hf O O O O O O Hf O Hf Hf O O Hf O Hf O O O O O Hf Hf Hf O O Hf O O O Hf O O O Hf Hf O O Hf O O O O Hf Hf O O O C O O O O O O O C Ag Ag C C C O C O O O O", "tags": "100111001101111001110010100101000110100000010100001100010110011111110101211221212111122111112222212112211222112221221111111122221112212212112222111111111111111111111", "positions_angstrom": [[0.494, 2.152, 10.906], [4.109, 6.675, 7.448], [1.584, 4.051, 7.971], [8.243, 8.78, 12.322], [10.402, 8.29, 10.257], [1.897, 2.891, 10.644], [2.352, 7.379, 5.695], [8.678, 5.124, 7.588], [4.447, 4.512, 10.944], [8.851, 3.034, 9.611], [1.629, 8.667, 6.415], [0.107, 6.727, 10.83], [3.161, 7.661, 12.516], [1.432, 8.235, 9.607], [6.507, 0.136, 12.296], [1.655, 8.47, 8.041], [7.398, 9.168, 8.504], [2.722, 9.189, 12.072], [7.852, 10.156, 11.508], [4.414, 4.613, 13.518], [3.836, 0.393, 6.273], [2.869, 3.189, 7.503], [8.103, 6.109, 12.713], [0.127, 3.354, 7.807], [8.373, 4.983, 11.563], [7.943, 5.652, 6.224], [7.91, 9.407, 5.404], [2.432, 9.187, 10.468], [6.96, 10.434, 7.584], [1.535, 6.637, 9.985], [5.672, 6.67, 7.868], [6.789, 10.482, 5.963], [5.194, 10.15, 5.723], [5.068, 0.482, 10.24], [3.872, 10.259, 12.461], [5.534, 3.272, 6.629], [7.4, 7.545, 12.96], [0.074, 8.82, 5.927], [6.182, 8.06, 8.563], [6.534, 6.389, 6.536], [7.602, 4.289, 5.352], [2.514, 9.981, 6.021], [3.943, 3.288, 6.274], [5.342, 2.819, 9.241], [9.007, 8.393, 6.13], [5.054, 0.673, 11.847], [3.984, 0.674, 7.878], [2.973, 6.073, 6.442], [8.116, 2.613, 7.255], [3.692, 1.853, 5.519], [2.929, 1.84, 9.982], [1.73, 4.106, 9.593], [9.042, 3.619, 8.103], [3.614, 4.779, 5.62], [7.008, 1.477, 5.319], [9.363, 5.736, 10.478], [8.846, 6.849, 5.577], [2.478, 3.364, 12.088], [9.095, 3.616, 12.09], [8.65, 8.45, 7.728], [5.913, 5.393, 8.836], [4.326, 1.509, 9.238], [8.798, 0.977, 11.478], [9.411, 2.414, 11.022], [4.067, 3.65, 12.28], [5.692, 4.264, 9.952], [0.407, 6.561, 12.392], [6.993, 4.447, 10.905], [7.038, 2.917, 6.089], [7.695, 9.686, 9.977], [1.665, 5.462, 7.193], [4.874, 2.224, 12.329], [0.408, 4.751, 24.211], [10.252, 7.557, 15.089], [2.376, 3.146, 20.004], [8.048, 6.492, 22.203], [5.327, -0.503, 22.398], [9.155, 1.293, 20.442], [8.092, 1.241, 24.157], [4.048, 8.148, 20.487], [0.402, 1.251, 24.216], [8.144, 6.591, 20.099], [2.497, 6.535, 20.174], [8.082, 3.287, 20.149], [4.876, 4.621, 18.655], [0.4, 8.254, 24.218], [6.8, 2.992, 23.784], [4.311, 6.581, 13.704], [7.395, 8.022, 14.63], [1.326, 0.285, 19.381], [5.926, 6.06, 17.608], [4.022, 4.642, 20.534], [8.048, 2.99, 22.199], [8.092, 8.237, 24.163], [5.327, 2.997, 22.394], [1.55, 6.502, 23.789], [0.077, -0.501, 22.4], [8.88, 7.514, 16.446], [2.798, 6.508, 22.202], [1.542, 8.237, 19.797], [6.619, 7.741, 19.749], [8.048, -0.511, 22.204], [5.327, 6.5, 22.396], [4.297, -0.783, 18.398], [5.116, 7.889, 18.592], [0.075, 6.502, 22.402], [4.212, 1.248, 22.684], [6.798, 6.492, 23.787], [9.408, 8.072, 20.54], [8.967, 3.399, 18.221], [1.548, -0.498, 23.792], [8.097, 4.736, 24.158], [9.463, 1.246, 22.686], [3.688, 1.354, 20.494], [5.651, 1.245, 24.211], [2.843, 8.253, 24.162], [3.291, 3.438, 18.282], [10.038, 8.71, 17.56], [3.028, -0.485, 19.986], [1.206, 7.542, 13.876], [10.416, 9.368, 19.308], [3.651, 6.406, 18.508], [6.792, 4.699, 19.69], [7.528, 4.825, 17.254], [2.799, 3.0, 22.198], [2.848, 4.752, 24.153], [2.846, 1.255, 24.16], [9.465, 4.746, 22.685], [1.47, 4.905, 20.186], [9.226, 4.803, 20.62], [8.679, 6.333, 18.153], [9.461, 8.249, 22.689], [6.797, -0.508, 23.789], [8.81, -0.134, 15.322], [5.655, 4.746, 24.208], [4.215, 4.749, 22.68], [5.715, 1.004, 15.275], [0.077, 2.997, 22.4], [8.097, 5.758, 15.703], [2.645, 1.277, 15.048], [1.553, 2.999, 23.787], [4.211, 8.249, 22.687], [5.65, 8.245, 24.215], [2.798, -0.494, 22.205], [8.382, -0.296, 19.079], [6.403, 8.029, 15.528], [7.072, 1.406, 19.716], [1.434, 9.363, 13.027], [0.231, 4.304, 17.223], [7.313, 2.626, 14.815], [0.514, 2.871, 18.944], [6.781, 8.401, 16.681], [5.858, 7.387, 12.649], [2.608, 0.17, 15.374], [5.136, 1.344, 18.06], [2.276, 5.084, 16.581], [10.344, 3.551, 18.116], [8.163, 0.726, 19.75], [9.589, 0.497, 15.915], [6.063, 3.412, 17.483], [6.507, 1.823, 15.044], [2.645, 6.517, 14.837], [2.567, 9.551, 15.704], [-0.146, 1.144, 16.491], [5.238, 7.659, 15.284]]}, "run_times": ["melt and quench of 2 cells with the learned potential PET-MAD, 64 runs (165 atoms): 2,186 to 5,695 s each on 4 vCPUs (AMD EPYC, Intel Xeon).", "r²SCAN relaxation, 126 runs (165 atoms): 220 to 1,682 s each on 16 vCPUs (AMD EPYC, Intel Xeon).", "HSE06 single point, 4 runs (165 atoms): 579 to 944 s each on 16 vCPUs (AMD EPYC, Intel Xeon)."]}